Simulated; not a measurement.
{"material": "Re(0001) on LaAlO₃(11−20) (rhombohedral perovskite structure)", "family": "metal films on oxides and halides", "design": {"metal": "Re(0001)", "substrate": "LaAlO3(11-20)"}, "interface": "Re(0001) on LaAlO₃(11−20) (rhombohedral perovskite structure)", "metal_structure": "hcp", "model": "A clean film on a clean face, at 0 K. It is strained to a common cell with at least six of its atoms to a layer, and never to a smaller one or a multiple of that, even where the two lattices match, so it usually meets the face at many different sites. The work of adhesion is the work to part them, or twice the metal's surface energy if that is less. The contact angle follows from it by the Young–Dupré equation.", "method": "r²SCAN+rVV10 with PAW at 450 eV, in the DFT code. The learned potential PET-MAD searched for the face's reconstruction and the film's placing, and DFT relaxed the lowest that it found, with the ceramic's lower half held and the film's outer layers rigid. There is no dipole correction. Each material's crystal and surface energy, and an insulator's band edges, were calculated once beforehand, and aren't among this design's timed runs.", "check_against_measurements": {"summary": "The work of adhesion was compared with published wetting, mostly read at second hand (Harding 1970, Ogino 1973, Li 1992, Gladkikh 2015, and others). Nearly all is of liquid drops, whose works were divided by 0.78, the median ratio of the liquids' measured tensions to the calculated surface energies. On 46 pairs, changes were 0.73 J/m² off, against 0.84 for predicting none, but changes of substrate alone were no better than predicting none, and Fe, Co and Ni on silica came out about 1 J/m² too low. So the least change is supported only for a change of metal. A single contact angle, fitted to all pairs, does better, at 0.60. Pairs that reacted in the laboratory were left out, though some are allowed here, such as Ti on MgO. The angle was not scored, and the height and the barrier are unchecked. Three pairs that were found later, on Y₂O₃ and BaTiO₃, were missed by 0.4 to 0.6 J/m², and leave those figures nearly as they are. Only 16 of the listed crystals were compared, so the rest are unchecked, as are films of Sb, Bi and compounds.", "properties": {"work of adhesion": {"bar": "missed, with an error in a change of 0.73 J/m² where at most 0.45 was allowed, and 73% of signs right where 80% were needed", "least_change_taken_as_resolved": "0.8 J/m²"}}, "failed": {"a work of adhesion's change between two substrates": "an error in a change of 0.68 J/m², against a bar of 0.45 and 0.60 for predicting no change"}}, "work_of_adhesion_J_per_m2": 1.48, "work_to_part_J_per_m2": 1.48, "work_to_part_before_sides_relax_J_per_m2": 1.88, "work_to_part_by_PET_MAD_J_per_m2": 1.3, "given_back_as_sides_relax_J_per_m2": {"film": 0.15, "ceramic": 0.25}, "contact_angle_degrees": 122, "metal_surface_energy_J_per_m2": 3.21, "ceramic_surface_energy_mean_of_both_faces_J_per_m2": 1.86, "first_layer_above_highest_ceramic_atom_angstrom": 1.78, "first_layer_to_nearest_ceramic_atom": {"Re–O": {"least_angstrom": 2.04, "mean_angstrom": 2.65, "film_atoms": 12, "film_atoms_near_the_least": 5, "near_means_within_angstrom": 0.35}, "Re–La": {"least_angstrom": 3.1, "mean_angstrom": 3.58, "film_atoms": 12, "film_atoms_near_the_least": 5, "near_means_within_angstrom": 0.35}, "Re–Al": {"least_angstrom": 3.11, "mean_angstrom": 3.69, "film_atoms": 12, "film_atoms_near_the_least": 4, "near_means_within_angstrom": 0.35}}, "in_the_top_angstrom_of_a_cell_of_the_bare_face": "3 O and 2 La", "area_angstrom2": 80.8, "film_principal_strains": [0.0577, -0.0293], "angle_as_laid_between_film_shortest_in_plane_bond_and_face_shortest_repeat_degrees": 0.0, "k_mesh": [5, 2, 1], "electron_barrier_with_HSE06_edges_eV": 1.49, "ceramic_HSE06_gap_on_its_mesh_eV": 5.29, "barrier_range_over_the_middle_atoms_eV": 0.34, "barrier_definition": "The bulk's HSE06 conduction edge, lined up on the electrostatic potential at the slab's middle atoms, less the slab's r²SCAN+rVV10 Fermi level. The range is the span of those atoms' line-ups. That span is between single sites of a thin, relaxed slab, and isn't the mean's error. In 173 test designs the innermost atoms alone moved the mean by at most about 0.25 eV.", "bulk_HSE06_and_r2SCAN_edges_seconds_on_16_CPUs": 36, "crystals": ["LaAlO₃ is indexed in R-3c, with a = 5.353 Å, c = 13.077 Å, as DFT relaxed it. It started from the Crystallography Open Database's entry 1521190, which PET-MAD relaxed first."], "structure_relaxed_by_PET_MAD": {"cell_angstrom": [[-0.014, 5.344, 0.0], [-15.127, 0.0, 0.0], [0.0, 0.0, 29.643]], "elements": ["O", "O", "O", "O", "O", "O", "La", "La", "La", "La", "Al", "Al", "Al", "Al", "O", "O", "O", "O", "O", "O", "O", "O", "O", "O", "O", "O", "La", "La", "La", "La", "Al", "Al", "Al", "Al", "O", "O", "O", "O", "O", "O", "O", "O", "O", "O", "O", "O", "La", "La", "La", "La", "Al", "Al", "Al", "Al", "O", "O", "O", "O", "O", "O", "O", "O", "O", "O", "O", "O", "La", "La", "La", "La", "Al", "Al", "Al", "Al", "O", "O", "O", "O", "O", "O", "Re", "Re", "Re", "Re", "Re", "Re", "Re", "Re", "Re", "Re", "Re", "Re", "Re", "Re", "Re", "Re", "Re", "Re", "Re", "Re", "Re", "Re", "Re", "Re", "Re", "Re", "Re", "Re", "Re", "Re", "Re", "Re", "Re", "Re", "Re", "Re", "Re", "Re", "Re", "Re", "Re", "Re", "Re", "Re", "Re", "Re", "Re", "Re"], "positions_angstrom": [[-3.806, 1.671, 5.5], [-11.37, 1.671, 5.5], [-7.553, 3.668, 5.5], [-15.117, 3.668, 5.5], [-1.905, 5.341, 6.412], [-9.469, 5.341, 6.412], [-1.898, 2.67, 6.418], [-9.462, 2.67, 6.418], [-5.68, 2.669, 6.457], [-13.243, 2.669, 6.457], [-0.032, 5.124, 6.594], [-7.596, 5.124, 6.594], [-3.764, 0.216, 6.594], [-11.328, 0.216, 6.594], [-5.687, 5.342, 6.539], [-13.251, 5.342, 6.539], [-3.74, 3.911, 7.615], [-11.304, 3.911, 7.615], [-0.057, 1.429, 7.616], [-7.62, 1.429, 7.616], [-0.078, 4.144, 8.091], [-7.641, 4.144, 8.091], [-3.719, 1.197, 8.091], [-11.282, 1.197, 8.091], [-5.68, 2.671, 9.063], [-13.244, 2.671, 9.063], [-5.687, 5.342, 9.209], [-13.25, 5.342, 9.209], [-1.904, 5.342, 9.22], [-9.468, 5.342, 9.22], [-3.802, 2.677, 9.187], [-11.365, 2.677, 9.187], [-15.122, 2.665, 9.187], [-7.558, 2.665, 9.187], [-1.898, 2.671, 9.292], [-9.462, 2.671, 9.292], [-7.461, 1.261, 10.464], [-15.025, 1.261, 10.464], [-3.898, 4.082, 10.464], [-11.462, 4.082, 10.464], [-7.468, 3.933, 10.614], [-15.032, 3.933, 10.614], [-3.891, 1.41, 10.614], [-11.455, 1.41, 10.614], [-1.905, 5.34, 11.73], [-9.47, 5.335, 11.778], [-1.899, 2.67, 11.781], [-9.469, 2.676, 11.833], [-5.661, 2.675, 11.818], [-13.266, 2.672, 11.82], [-15.169, 5.359, 11.897], [-7.564, 5.346, 11.874], [-3.755, -0.019, 11.897], [-11.359, -0.002, 11.874], [-5.667, 5.346, 12.028], [-13.269, 5.341, 12.024], [-3.642, 3.83, 13.026], [-11.251, 3.94, 13.109], [-0.158, 1.504, 13.026], [-7.689, 1.412, 13.091], [-3.642, 1.193, 13.488], [-11.277, 1.211, 13.43], [-0.149, 4.143, 13.483], [-7.632, 4.139, 13.437], [-5.699, 2.602, 14.342], [-13.226, 2.73, 14.334], [-5.708, 5.393, 14.57], [-13.222, 5.288, 14.56], [-1.907, 5.338, 14.791], [-9.467, 5.342, 14.58], [-3.799, 2.75, 14.497], [-11.338, 2.736, 14.486], [0.004, 2.58, 14.493], [-7.589, 2.601, 14.468], [-1.888, 2.672, 15.001], [-9.462, 2.694, 14.567], [-7.586, 1.296, 15.808], [-14.924, 1.1, 15.493], [-3.986, 4.23, 15.484], [-11.386, 4.02, 15.859], [-4.308, 4.085, 17.485], [-4.356, 6.746, 17.6], [-6.975, 5.361, 17.487], [-9.464, 3.992, 17.625], [-6.894, 8.065, 17.529], [-9.292, 6.714, 17.556], [-11.885, 5.404, 17.462], [-14.472, 4.006, 17.626], [-11.982, 7.985, 17.494], [-14.49, 6.679, 17.467], [-16.995, 5.385, 17.737], [-16.977, 8.042, 17.428], [-3.519, 5.38, 19.721], [-3.444, 8.078, 19.62], [-6.025, 6.71, 19.649], [-8.497, 5.369, 19.669], [-5.958, 4.044, 19.688], [-8.491, 8.048, 19.685], [-11.025, 6.718, 19.634], [-13.53, 5.395, 19.634], [-11.069, 4.05, 19.691], [-13.541, 8.041, 19.678], [-16.027, 6.75, 19.66], [-16.066, 4.03, 19.728], [-4.321, 4.046, 21.918], [-4.328, 6.718, 21.918], [-6.846, 5.382, 21.918], [-9.364, 4.046, 21.918], [-6.853, 8.054, 21.918], [-9.371, 6.718, 21.918], [-11.889, 5.382, 21.918], [-14.406, 4.046, 21.918], [-11.895, 8.054, 21.918], [-14.413, 6.718, 21.918], [-16.931, 5.382, 21.918], [-16.938, 8.054, 21.918], [-3.484, 5.382, 24.143], [-3.491, 8.054, 24.143], [-6.009, 6.718, 24.143], [-8.527, 5.382, 24.143], [-6.002, 4.046, 24.143], [-8.534, 8.054, 24.143], [-11.052, 6.718, 24.143], [-13.57, 5.382, 24.143], [-11.045, 4.046, 24.143], [-13.576, 8.054, 24.143], [-16.094, 6.718, 24.143], [-16.087, 4.046, 24.143]]}, "structure_relaxed_by_DFT": {"cell_angstrom": [[-0.014, 5.344, 0.0], [-15.127, 0.0, 0.0], [0.0, 0.0, 29.643]], "elements": ["O", "O", "O", "O", "O", "O", "La", "La", "La", "La", "Al", "Al", "Al", "Al", "O", "O", "O", "O", "O", "O", "O", "O", "O", "O", "O", "O", "La", "La", "La", "La", "Al", "Al", "Al", "Al", "O", "O", "O", "O", "O", "O", "O", "O", "O", "O", "O", "O", "La", "La", "La", "La", "Al", "Al", "Al", "Al", "O", "O", "O", "O", "O", "O", "O", "O", "O", "O", "O", "O", "La", "La", "La", "La", "Al", "Al", "Al", "Al", "O", "O", "O", "O", "O", "O", "Re", "Re", "Re", "Re", "Re", "Re", "Re", "Re", "Re", "Re", "Re", "Re", "Re", "Re", "Re", "Re", "Re", "Re", "Re", "Re", "Re", "Re", "Re", "Re", "Re", "Re", "Re", "Re", "Re", "Re", "Re", "Re", "Re", "Re", "Re", "Re", "Re", "Re", "Re", "Re", "Re", "Re", "Re", "Re", "Re", "Re", "Re", "Re"], "positions_angstrom": [[-3.806, 1.671, 5.5], [-11.37, 1.671, 5.5], [-7.553, 3.668, 5.5], [-15.117, 3.668, 5.5], [-1.905, 5.341, 6.412], [-9.469, 5.341, 6.412], [-1.898, 2.67, 6.418], [-9.462, 2.67, 6.418], [-5.68, 2.669, 6.457], [-13.243, 2.669, 6.457], [-0.032, 5.124, 6.594], [-7.596, 5.124, 6.594], [-3.764, 0.216, 6.594], [-11.328, 0.216, 6.594], [-5.687, 5.342, 6.539], [-13.251, 5.342, 6.539], [-3.74, 3.911, 7.615], [-11.304, 3.911, 7.615], [-0.057, 1.429, 7.616], [-7.62, 1.429, 7.616], [-0.078, 4.144, 8.091], [-7.641, 4.144, 8.091], [-3.719, 1.197, 8.091], [-11.282, 1.197, 8.091], [-5.68, 2.671, 9.063], [-13.244, 2.671, 9.063], [-5.687, 5.342, 9.209], [-13.25, 5.342, 9.209], [-1.904, 5.342, 9.22], [-9.468, 5.342, 9.22], [-3.802, 2.677, 9.187], [-11.365, 2.677, 9.187], [-15.122, 2.665, 9.187], [-7.558, 2.665, 9.187], [-1.898, 2.671, 9.292], [-9.462, 2.671, 9.292], [-7.461, 1.261, 10.464], [-15.025, 1.261, 10.464], [-3.898, 4.082, 10.464], [-11.462, 4.082, 10.464], [-7.468, 3.933, 10.614], [-15.032, 3.933, 10.614], [-3.891, 1.41, 10.614], [-11.455, 1.41, 10.614], [-1.903, 5.342, 11.749], [-9.471, 5.334, 11.76], [-1.894, 2.667, 11.839], [-9.464, 2.668, 11.866], [-5.68, 2.665, 11.841], [-13.246, 2.67, 11.85], [-15.142, 5.348, 11.89], [-7.572, 5.339, 11.877], [-3.78, -0.011, 11.884], [-11.354, -0.004, 11.888], [-5.684, 5.342, 11.988], [-13.253, 5.33, 12.005], [-3.699, 3.846, 12.998], [-11.256, 3.917, 13.101], [-0.094, 1.485, 13.012], [-7.664, 1.433, 13.043], [-3.691, 1.189, 13.438], [-11.287, 1.206, 13.424], [-0.112, 4.145, 13.45], [-7.639, 4.117, 13.426], [-5.686, 2.611, 14.388], [-13.234, 2.728, 14.367], [-5.712, 5.349, 14.548], [-13.226, 5.31, 14.58], [-1.901, 5.339, 14.688], [-9.468, 5.318, 14.634], [-3.786, 2.766, 14.452], [-11.337, 2.743, 14.502], [-0.006, 2.56, 14.477], [-7.588, 2.539, 14.484], [-1.903, 2.652, 14.716], [-9.462, 2.661, 14.581], [-7.553, 1.098, 15.651], [-14.975, 1.094, 15.528], [-3.918, 4.238, 15.491], [-11.389, 4.071, 15.848], [-4.284, 4.093, 17.49], [-4.341, 6.786, 17.714], [-6.972, 5.527, 17.535], [-9.397, 4.029, 17.681], [-6.816, 8.188, 17.711], [-9.377, 6.767, 17.67], [-11.884, 5.409, 17.588], [-14.47, 4.047, 17.705], [-11.98, 8.053, 17.545], [-14.49, 6.707, 17.547], [-16.987, 5.419, 17.783], [-16.958, 8.052, 17.604], [-3.494, 5.398, 19.751], [-3.459, 8.12, 19.728], [-6.014, 6.737, 19.744], [-8.507, 5.428, 19.712], [-5.975, 4.11, 19.713], [-8.5, 8.103, 19.759], [-11.024, 6.765, 19.686], [-13.533, 5.441, 19.717], [-11.052, 4.084, 19.722], [-13.54, 8.084, 19.72], [-16.034, 6.77, 19.743], [-16.042, 4.064, 19.769], [-4.371, 4.086, 21.996], [-4.378, 6.758, 21.996], [-6.896, 5.422, 21.996], [-9.414, 4.086, 21.996], [-6.903, 8.094, 21.996], [-9.421, 6.758, 21.996], [-11.939, 5.422, 21.996], [-14.456, 4.086, 21.996], [-11.945, 8.094, 21.996], [-14.463, 6.758, 21.996], [-16.981, 5.422, 21.996], [-16.988, 8.094, 21.996], [-3.534, 5.422, 24.221], [-3.541, 8.094, 24.221], [-6.059, 6.758, 24.221], [-8.577, 5.422, 24.221], [-6.052, 4.086, 24.221], [-8.584, 8.094, 24.221], [-11.102, 6.758, 24.221], [-13.62, 5.422, 24.221], [-11.095, 4.086, 24.221], [-13.626, 8.094, 24.221], [-16.144, 6.758, 24.221], [-16.137, 4.086, 24.221]]}, "notes_on_the_results": {"warnings": ["The ceramic's top, from which the height is taken, is at its highest O, and 0.27 Å above the bare face's. Of the atoms in its outer 1 Å, 1 of 6 O has risen by 0.27 Å. The rest have kept their heights within 0.1 Å."]}, "run_times": ["search of a film's placings with PET-MAD (128 atoms): 85 s on 16 vCPUs (Intel Xeon).", "r²SCAN+rVV10 relaxation of a slab, 5 runs (48 to 128 atoms): 35 to 451 s each on 16 vCPUs (AMD EPYC).", "r²SCAN+rVV10 levels of a slab (128 atoms): 191 s on 16 vCPUs (Intel Xeon)."]}